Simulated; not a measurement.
{"formula": "Ti2SnTaO8", "space_group": "Cmmm", "property": "refractive index and optical absorption", "method": {"name": "r²SCAN+U by independent particles, moved to HSE06's gap, without excitons, local fields, phonons or spin–orbit coupling", "program": "dft", "known_error": "We have no test on magnets, and in our tests on 54 other crystals with direct gaps over 1.2 eV, it missed the refractive index measured below the gap by 3% on average."}, "notes": ["In a magnet one shift for all transitions is crude, and those within an ion's own shell, which colour many such crystals, are missing. Its magnetic order, with its orbitals, has less symmetry than the given structure, and so adds to any difference between polarisations. Domains, or warmth, would average that part out.", "HSE06 can hold up moments and open a false gap in a compound that is really a metal, as many with one d electron or a mixed valence are.", "The onsets share the error of HSE06's gap. In our tests on seven magnetic oxides of Ti or V, HSE06's gap was 0.9 to 2.2 eV wider than the measured one.", "The remaining notes are on the crystal's structure and ground state.", "r²SCAN+U can choose the wrong magnetic order, or give one to a crystal that really has none.", "A U can give moments to a compound with one d electron that really has none, as it does the metal SrVO₃, and VO₂, whose ions really pair."], "caution": "Some of these results are doubtful; see the notes after them.", "values": {"refractive_index_at_long_wavelengths": 2.61, "electronic_permittivity": 6.99, "refractive_index_at_589_nm": 1.85, "refractive_index_at_589_nm_by_polarisation": {"along a": 1.82, "along b": 2.24, "along c": 1.48}, "birefringence_at_long_wavelengths": 0.997, "birefringence_at_589_nm": 0.77, "abbe_number": null, "onset_of_direct_absorption_at_1_per_μm_eV": 1.18, "onset_above_band_gap_eV": 0.0, "onset_of_direct_absorption_at_10_per_μm_eV": 1.21, "direct_absorption_at_589_nm_per_μm": 5.6, "efficiency_of_an_ideal_solar_cell_0.5_μm_thick_by_direct_absorption_percent": 31.7}, "structure": {"cell": {"a": 6.606, "b": 6.658, "c": 6.165}, "sites": [["Ti", "4k", 0, 0, 0.2489], ["Sn", "2b", 0.5, 0, 0], ["Ta", "2c", 0.5, 0, 0.5], ["O", "4g", 0.1933, 0, 0], ["O", "4h", 0.2, 0, 0.5], ["O", "8n", 0, 0.3004, 0.2602]], "relaxed_in": "r²SCAN+U (U = 1.4 eV on Ti)", "starting_structure": "a calculated one from the Alexandria database"}, "ground_state": {"method": "r²SCAN+U", "program": "dft", "energy_above_hull_meV_per_atom": 66, "magnetic_order": "antiferromagnetic", "kind_of_order_is_decided_in_this_method": false}, "notes_on_the_results": {"notes": ["Every transition is moved up by 0.55 eV, which makes the least direct gap 1.18 eV, as in HSE06. That is also its band gap.", "The transition across r²SCAN+U's least direct gap is weak: its Kane energy 2|p|²/m is 0.16 eV, as a mean over polarisations (0.06 along a, 0.00 along b and 0.42 along c). That is summed over the 2 transitions within about 0.03 eV of the lowest. No transition at that point up to 3.0 eV higher has a mean Kane energy of 1 eV. But absorption is strong just above that gap, so the transition across the least direct gap doesn't describe the edge.", "Some polarisation reaches 1 per μm at 1.18 eV, and at 1.95 eV all of them do, a spread of 0.77 eV. By axis, it is first reached at 1.18 eV along a, 1.95 eV along b and 1.18 eV along c.", "Up to 8 eV, the mean ε₂, smoothed by 0.1 eV, has peaks of 8.7 at 1.3 eV, 6.3 at 5.1 eV and 6.7 at 6.5 eV.", "Light of 589 nm lies above the direct gap, so the index there is the real part of a complex one, which we haven't tested and which can change fast with the wavelength. The mean index rises by 0.3782 from 656 to 486 nm, for an Abbe number of 2.2, which doesn't count, since the crystal absorbs at or near those wavelengths.", "The mean indices, the absorption, its onsets and the efficiency are from n and k averaged over the three principal polarisations, whose permittivities are the eigenvalues of the complex tensor. The electronic permittivity is the mean of those eigenvalues in the static limit, and so needn't be the mean index squared. At 589 nm the three polarisations have indices of 1.48, 1.81 and 2.25, and coefficients 4πk/λ of 10, 5.0 and 1.3 per μm. Where the polarisations differ much, a real film or powder can be far from their mean, depending on its grains' size and orientation.", "Sunlight (AM1.5G) offers 40.8 mA/cm² above the band gap of 1.18 eV, of which a film 500 nm thick on a mirror, with no reflection at its front, absorbs 38.8. With only the radiative loss of a perfect absorber with that gap, a film's efficiency would be 31.7%.", "The order of its spins splits polarisations that the given structure makes alike, so the spread of the onsets is unsure, and the birefringence may owe something to that order.", "The remaining notes are on the crystal's structure and ground state.", "In its magnetic order, a distortion shifts atoms by up to 0.07 Å, which is averaged out in the structure that is given."]}, "run_times": {"this_property": ["HSE06 single point with band energies (48 atoms, 18 k-points, bands at 10 k-points, spin-polarised): 1.7 min on 32 vCPUs (AMD EPYC).", "r²SCAN+U single point with independent-particle optics (48 atoms, 80 k-points, 40-point k-mesh for the optics, 383 bands, k·p interpolation between the k-points, spin-polarised): 5.4 min on 16 vCPUs (AMD EPYC).", "r²SCAN+U single point with independent-particle optics (48 atoms, 80 k-points, 1 k-point for the optics, 119 empty bands, spin-polarised): 2.3 min on 16 vCPUs (AMD EPYC).", "Together these used 3.0 vCPU-hours."]}}